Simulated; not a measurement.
{"step": "Ni(dmap)2* → Ni(CH3N(CH3)CH2C(CH3)O)(dmap)* + H*", "abbreviations": {"dmap": "1-dimethylamino-2-propoxide, C5H12NO"}, "face": "Ni₂Al₃(10-11)", "about": "Part of a network of reactions for the thermal atomic layer deposition of Ni2Al3 on itself. The slab was cut from the crystal at rev-vdW-DF2's lattice (a = 4.023, c = 4.895 Å), and is 8.5 Å thick, with its lowest 56% of atoms held and Al outermost. In rev-vdW-DF2 it had the lowest surface energy of 27 endings of 9 low-index faces that aren't polar, each in its smallest cell, at chemical potentials midway between those of the film's equilibria with its two neighbouring solids. In rev-vdW-DF2's tests of this slab with Cl, CO and an adatom, a finer k-mesh than the energies' moved an energy of adsorption by up to 0.01 eV (0.9%), a wider cell (where the site was the same) by 0.01 eV (0.9%), and more held layers by 0.04 eV (2.9%), where the percentages are of those energies' mean size.", "method": "Plane-wave PAW DFT in our DFT code. rev-vdW-DF2 made the structures and vibrations, from starts that learned potentials proposed, and r²SCAN+rVV10, optB88-vdW and RPBE are single points on those structures. optB88-vdW is close kin to rev-vdW-DF2, so their agreement shows little, and RPBE has no dispersion, so it binds large fragments too weakly. A star marks what is adsorbed. Each fragment is alone in its cell on a clean face, where a film that grows is crowded and rough. Energies are electronic, with no zero-point energy unless they say so. The slab is Al96Ni48, with its lowest 80 atoms held, in a cell of 1.93 nm² by 27.5 Å, with a dipole correction. Its k-mesh is 2×2 shifted for structures and 3×3 for energies, which are extrapolated from a Gaussian smearing of 0.2 eV. Each energy had a search for lower electronic states. rev-vdW-DF2's also tested for a magnet, and the other methods have spin only where it found one. Wavenumbers are with the slab held still, so by the reduced mass the stretch of a bond to one of its atoms is too low, by up to about half where that atom is much the lighter. Reactants and products are each at their lowest found, and apart, from runs that aren't among those timed here. For a metal complex that any cycle doses, a whole silane, H2, O2, O3 and N2O, that is only among the forms in which it lands from the gas. Free molecules and solids were relaxed in rev-vdW-DF2 too, in cells and meshes of their own, and each method has one cutoff for them and the slab. Atoms count as bonded within 1.22 times the sum of their covalent radii plus 0.1 Å, and hollows of different stacking aren't told apart.", "search": "The learned potential PET-MAD began 18 scans and 40 guesses with the bonds half made, and refined the lowest, which it also tried at 24 other places. Another learned potential climbed from 32 copies of the lowest tops. A second search began from a low pose of Ni(dmap)2* that DFT had relaxed. DFT tried 5 of the lowest paths, and a lower one may exist. Moves between sites and conformers are taken to be faster than the step. One calculator jumped between all these structures, which is the likely cause of any warning on its trajectory's energy.", "known_errors": ["Against 15 barriers of small molecules on Ru, Rh, Ir and NiAl, derived from measurements (three are those of functionals that match molecular beams, one of them RPBE), the mean absolute error was 0.41 eV (46% of the mean size) in rev-vdW-DF2, 0.50 (55%) in r²SCAN+rVV10, 0.35 (39%) in optB88-vdW and 0.16 (18%) in RPBE. On average rev-vdW-DF2 put the 7 from the gas 0.56 eV (77%) too low, the 5 splittings on the surface 0.29 eV (31%) too low and the 3 recombinations 0.28 eV (22%) too high. In rev-vdW-DF2, 29 differences between them of over 0.2 eV (0.87 on average) were 58% off, and 86% had the right sign. So rev-vdW-DF2 missed our pass mark (0.2 eV and 25%, with differences under 50% off and 85% right in sign). RPBE met it. Trends between faces are barely tested. No measured case had a halogen, a precursor or a large ligand, or was on Mo or a silicide.", "In all 26 whole reactions that were checked against tabulated enthalpies (of metal halides, carbonyls and RuO₄), all four methods put the way from the gaseous precursor to the film too far uphill, by a mean 1.6 to 1.9 eV a molecule (47% to 57% of the mean size). Their spread doesn't show this error, and how it's shared among the steps is unknown.", "A random 162 steps were searched again on PET-MAD alone, about three times as hard and from another seed. In rev-vdW-DF2 its top was over 0.1 eV lower (about 14% of a typical barrier) in 24, and that much higher in 11. Only 10 of the lower ones were converged saddles that lead to the products, and those were at most 0.5 eV lower.", "As a test of the program alone, VASP made r²SCAN+rVV10 single points on the same structures for 1099 steps of smaller fragments without spin. Its barriers differed from our DFT code's by a mean 0.004 eV (0.6% of their mean size), and by at most 0.03."], "outcome": "The top is a saddle that was converged on DFT's forces, with a negative curvature along its mode. DFT relaxations from its two sides gave the structures before and after it. Those could stop at 0.05 eV/Å, so either may be a shelf and no true minimum.", "top_above_the_reactants_eV": {"rev-vdW-DF2": 1.42, "r²SCAN+rVV10": 1.42, "optB88-vdW": 1.41, "RPBE": 1.49, "range": "0.08 eV, 6% of their mean size (0.01 eV without RPBE)"}, "top_above_the_free_molecule_eV": {"rev-vdW-DF2": -3.97, "r²SCAN+rVV10": -4.08, "optB88-vdW": -4.19, "RPBE": -1.95, "range": "2.24 eV, 63% of their mean size (0.22 eV without RPBE)", "signs": "agree"}, "reaction_energy_eV": {"rev-vdW-DF2": 0.22, "r²SCAN+rVV10": 0.25, "optB88-vdW": 0.17, "RPBE": 0.52, "range": "0.35 eV, 121% of their mean size (0.08 eV without RPBE)", "signs": "agree"}, "rates": {"about": "By transition-state theory, at kT/h over the highest in free energy of the top and the two sides, with no tunnelling, diffusion or count of equivalent paths. Where two fragments meet, a constant is per site, and is to be multiplied by both coverages. The adsorbate's atoms vibrate harmonically on a rigid slab, with imaginary modes and those under 50 cm⁻¹ raised to that, which understates the entropy of what is loosely bound.", "°C": [200, 300, 400], "forward": {"rev-vdW-DF2_zero_point_change_to_the_top_eV": -0.23, "rev-vdW-DF2_prefactor_over_the_top_at_300_°C_per_s": "2.2e+13", "log10_rate_constant_per_s": {"rev-vdW-DF2": [0.5, 2.9, 4.5], "r²SCAN+rVV10": [0.6, 2.9, 4.6], "optB88-vdW": [0.7, 3.0, 4.6], "RPBE": [-0.2, 2.3, 4.0], "range": [0.9, 0.7, 0.6], "range_without_RPBE": [0.2, 0.1, 0.1]}}, "backward": {"rev-vdW-DF2_zero_point_change_to_the_top_eV": 0.0, "rev-vdW-DF2_prefactor_over_the_top_at_300_°C_per_s": "3.1e+13", "log10_rate_constant_per_s": {"rev-vdW-DF2": [0.7, 2.9, 4.5], "r²SCAN+rVV10": [1.1, 3.3, 4.8], "optB88-vdW": [0.3, 2.7, 4.3], "RPBE": [3.2, 5.0, 6.3], "range": [2.9, 2.3, 2.0], "range_without_RPBE": [0.8, 0.6, 0.5]}}, "from_the_gas": {"about": "Of an ideal gas that is trapped at every collision, and then either leaves or takes this step, on 15 sites a nm².", "collisions_per_site_and_s_at_10_Pa": [5000.0, 4500.0, 4200.0], "log10_chance_per_collision": {"rev-vdW-DF2": [0.0, 0.0, 0.0], "r²SCAN+rVV10": [0.0, 0.0, 0.0], "optB88-vdW": [0.0, 0.0, 0.0], "RPBE": [0.0, 0.0, 0.0], "range": [0.0, 0.0, 0.0], "range_without_RPBE": [0.0, 0.0, 0.0]}}}, "in_rev-vdW-DF2": {"apart": {"Ni(dmap)2*": "Ni to 4 Al; O to 2 Al; O to 1 Al; N to 1 Al", "Ni(CH3N(CH3)CH2C(CH3)O)(dmap)*": "Ni to 4 Al; O to 1 Al; N to 1 Al; C to 1 Al; O to 2 Al", "H*": "H to 1 Al"}, "along_the_path": {"before": {"eV_against_the_top_on_the_structures_mesh": -1.44, "parting_C6–H7_Å": 1.12, "bonded": "Ni to 4 Al; O to 2 Al; O to 1 Al; N to 1 Al"}, "top": {"eV_against_the_top_on_the_structures_mesh": 0.0, "parting_C6–H7_Å": 2.22, "bonded": "Ni to 4 Al; H to 1 Al; O to 2 Al; O to 1 Al; N to 1 Al"}, "after": {"eV_against_the_top_on_the_structures_mesh": -0.16, "parting_C6–H7_Å": 3.59, "bonded": "Ni to 4 Al; H to 1 Al; O to 2 Al; O to 1 Al; N to 1 Al"}}, "at_the_top": {"bonds_to_the_slab_Å": {"Ni1–Al(s)": [2.36, 2.37, 2.4, 2.42], "H7–Al(s)": [1.65], "O8–Al(s)": [1.99, 2.05], "O27–Al(s)": [1.82], "N31–Al(s)": [2.29]}, "own_bonds_Å": {"C2–C6": 1.48, "C6–O8": 1.33, "C6–C9": 1.49, "Ni1–N12": 2.09, "C9–N12": 1.5, "N12–C13": 1.48, "N12–C17": 1.48, "C21–C25": 1.53, "Ni1–O27": 2.16, "C25–O27": 1.41, "C25–C28": 1.53, "C28–N31": 1.5, "N31–C32": 1.49, "N31–C36": 1.49}, "bader_charge_e": -3.72, "bader_charges_e": {"Ni1": -1.37, "C2": 0.02, "C6": 0.58, "O8": -1.41, "C9": 0.28, "N12": -0.92, "C13": 0.3, "C17": 0.29, "C21": 0.01, "C25": 0.56, "O27": -1.32, "C28": 0.28, "N31": -1.07, "C32": 0.27, "C36": 0.28}, "work_function_eV": {"clean": 3.88, "with_it": 2.82}, "moment_of_the_cell_μB": 0.5, "largest_move_of_a_slab_atom_Å": 0.35, "wavenumbers_cm-1": "198i 58 61 76 82 85 106 129 132 144 146 159 172 179 182 202 210 212 235 243 247 252 256 273 285 294 317 334 361 367 393 399 433 454 460 465 489 497 574 638 653 775 792 840 848 894 904 934 939 968 971 983 985 1003 1046 1072 1076 1078 1127 1141 1145 1157 1164 1201 1202 1211 1230 1292 1297 1327 1341 1344 1347 1349 1372 1383 1386 1387 1399 1406 1411 1413 1416 1420 1424 1425 1431 1433 1434 1442 1444 1447 1462 1527 2804 2831 2862 2870 2874 2875 2880 2891 2900 2903 2926 2945 2962 2995 2996 2997 3000 3005 3007 3026 3038 3071 3071", "structure_Å": "Ni1 0.00 0.00 1.50; C2 -3.41 3.07 3.44; H3 -4.21 3.50 2.80; H4 -3.86 2.67 4.35; H5 -2.76 3.93 3.70; C6 -2.66 2.04 2.68; H7 -4.41 1.11 1.68; O8 -2.03 2.45 1.59; C9 -2.44 0.65 3.16; H10 -2.96 0.53 4.13; H11 -2.86 -0.10 2.46; N12 -1.00 0.23 3.32; C13 -0.29 1.17 4.20; H14 -0.25 2.16 3.71; H15 0.74 0.82 4.36; H16 -0.79 1.27 5.18; C17 -1.05 -1.12 3.94; H18 -0.04 -1.54 4.03; H19 -1.64 -1.79 3.29; H20 -1.52 -1.07 4.94; C21 2.96 -2.76 3.43; H22 3.56 -2.83 4.34; H23 2.09 -3.44 3.53; H24 3.55 -3.13 2.57; C25 2.44 -1.35 3.19; H26 1.78 -1.12 4.06; O27 1.63 -1.32 2.04; C28 3.42 -0.18 3.26; H29 2.86 0.71 2.91; H30 3.68 -0.02 4.32; N31 4.71 -0.18 2.50; C32 5.30 1.17 2.76; H33 5.41 1.32 3.85; H34 6.28 1.24 2.27; H35 4.64 1.95 2.36; C36 5.66 -1.16 3.09; H37 5.37 -2.18 2.85; H38 5.69 -1.02 4.19; H39 6.66 -0.99 2.67; Al(s) -0.96 -1.50 -0.06; Al(s) 1.08 1.51 -0.03; Al(s) -1.54 1.17 0.14; Al(s) 1.72 -1.13 0.23; Al(s) -4.60 0.78 0.07; Al(s) -2.20 3.89 0.14; Al(s) 4.62 -0.49 0.23"}}, "notes": ["Whatever has over nine atoms other than H is in a wider cell than the rest. Each energy is taken against its own cell's clean slab."], "doubts": ["Some of these results are doubtful; see the notes after them."], "notes_on_the_results": {"doubts": ["Ni(CH3N(CH3)CH2C(CH3)O)(dmap)* is 0.31 eV higher in rev-vdW-DF2 in the lowest pose found with no bond past the usual limit."]}, "run_times": ["a search for a fragment's poses with the learned potential PET-MAD (183 atoms): 2,206 s on 16 vCPUs (Intel Xeon).", "a search for a step's saddles with the learned potential PET-MAD, 2 runs (183 atoms): 2,825 to 4,175 s each on 16 vCPUs (AMD EPYC).", "rev-vdW-DF2 search for a saddle and its ends in our DFT code, with the learned potential PET-MAD choosing the steps, 3 runs (183 atoms): 1,535 to 2,131 s each on 16 vCPUs (AMD EPYC).", "rev-vdW-DF2 relaxation of a slab in our DFT code (144 atoms): 128 s on 16 vCPUs (Intel Xeon).", "rev-vdW-DF2 single point on a slab in our DFT code, with a search for lower electronic states, 2 runs (144 atoms): 99 to 707 s each on 16 vCPUs (AMD EPYC, Intel Xeon).", "r²SCAN+rVV10 single point on a slab in our DFT code, with a search for lower electronic states (144 atoms): 380 s on 16 vCPUs (Intel Xeon).", "optB88-vdW single point on a slab in our DFT code, with a search for lower electronic states (144 atoms): 102 s on 16 vCPUs (AMD EPYC).", "RPBE single point on a slab in our DFT code, with a search for lower electronic states (144 atoms): 76 s on 16 vCPUs (AMD EPYC).", "searches for saddles and their ends with a learned potential, and not DFT (183 atoms): 13 s on one shared H100.", "a run of our DFT code that needed more memory (183 atoms): 326 s on 16 vCPUs (AMD EPYC).", "rev-vdW-DF2 single point on a slab in our DFT code, with a search for lower electronic states (183 atoms): 496 s on 32 vCPUs (AMD EPYC).", "r²SCAN+rVV10 single point on a slab in our DFT code, with a search for lower electronic states (183 atoms): 1,019 s on 32 vCPUs (AMD EPYC).", "optB88-vdW single point on a slab in our DFT code, with a search for lower electronic states (183 atoms): 294 s on 32 vCPUs (AMD EPYC).", "RPBE single point on a slab in our DFT code, with a search for lower electronic states (183 atoms): 188 s on 32 vCPUs (AMD EPYC).", "rev-vdW-DF2 force constants of an adsorbate by finite differences in our DFT code, 7 runs (183 atoms): 1,029 to 5,527 s each on 16 vCPUs (AMD EPYC, Intel Xeon)."]}